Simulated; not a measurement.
{"formula": "NaTlReF6", "space_group": "P-31c", "property": "orbital make-up of the electronic states", "method": {"name": "r²SCAN, with Löwdin's projections of the states", "program": "our DFT code", "known_error": "In our tests on 61 crystals, our DFT code and VASP agreed within 0.05 eV on a centre and 1 point on a share nine times in ten, but another choice of orbitals often changes a share by 10 to 60% of itself, and typically moves a centre by 0.1 eV, or by 0.3 for an early metal's d and 0.7 for a metal's p."}, "notes": ["Our DFT code projects the states on free atoms' orbitals, made orthogonal by Löwdin's method, and our own script averages over energy, so counts and shares are approximate.", "A shell's centre is the mean energy of the middle 80% of its filled states, over all its element's atoms, and its marks are the means around their 10% and 90% points. Its count includes its share of the bonds, so a formally empty shell has one too.", "What a shell has below the lowest energy that is counted, as in the 2s bands of N, O and F, is left out, so its count can be short.", "Energies are from the valence-band top, and states are counted down to −12 eV, or −17 for Tl 6s. A shell may have gaps between its marks, so its centre is a mean and needn't be a level. Weight in a distant band can pull a mark far out, and the centre too.", "The shares of the highest filled and the lowest empty state are means over any states that are degenerate with them. Those within 0.3 eV can differ, since a flatter band nearby can outweigh that state.", "The rest of the states lies in shells that aren't named, such as most elements' outer s, or in no orbital, as between the atoms. Most metals' empty p shells aren't projected on, so their neighbours' counts and shares take in part of that weight.", "These states are calculated without spin–orbit coupling, which would split Re 5d and Tl 6p.", "The remaining notes are on the crystal's structure and ground state.", "With spin–orbit coupling a gap in r²SCAN is usually too narrow, so it needn't be nearer the real one than the gap without.", "The magnetic orders were compared without spin–orbit coupling, which is strong on Re, and can change which is lowest.", "r²SCAN can choose the wrong magnetic order, or give one to a crystal that really has none."], "caution": "The crystal's structure or ground state is in some doubt; see the notes after the results.", "structure": {"cell": {"a": 5.766, "c": 11.521}, "sites": [["Na", "2c", "1/3", "2/3", 0.25], ["Tl", "2b", 0, 0, 0], ["Re", "2d", "2/3", "1/3", 0.25], ["F", "12i", 0.0437, 0.391, 0.655]], "relaxed_in": "r²SCAN", "starting_structure": "a calculated one from the Alexandria database"}, "values": {"filled_shells": {"Tl 6s": {"electrons_per_atom": 1.9, "centre_eV": -3.36, "lower_mark_eV": -6.5, "upper_mark_eV": -2.5}, "Tl 6p": {"electrons_per_atom": 0.3, "centre_eV": -5.38, "lower_mark_eV": -7.0, "upper_mark_eV": -2.4}, "Re 5d": {"electrons_per_atom": 4.4, "centre_eV": -3.4, "lower_mark_eV": -7.0, "upper_mark_eV": 0.0}, "F 2p": {"electrons_per_atom": 5.6, "centre_eV": -5.1, "lower_mark_eV": -6.9, "upper_mark_eV": -3.9}}, "shares_within_0.3_eV_of_the_valence_band_top_percent": {"Re 5d": 68, "F 2p": 29, "Tl 6p": 1, "the rest": 2}, "shares_within_0.3_eV_of_the_conduction_band_bottom_percent": {"Re 5d": 81, "F 2p": 16, "Tl 6p": 2, "the rest": 1}, "shares_of_the_highest_filled_state_percent": {"Re 5d": 68, "F 2p": 30, "Tl 6s": 1, "the rest": 1}, "shares_of_the_lowest_empty_state_percent": {"Re 5d": 80, "F 2p": 15, "Tl 6p": 3, "the rest": 2}}, "ground_state": {"method": "r²SCAN", "program": "our DFT code", "energy_above_hull_meV_per_atom": 28, "magnetic_order": "antiferromagnetic", "kind_of_order_is_decided_in_this_method": false}, "notes_on_the_results": {"notes": ["The remaining notes are on the crystal's structure and ground state.", "The magnetic order is undecided, since the lowest states are too close to rank with confidence.", "The gap depends on the order: in r²SCAN and on the same k-points, another state, with a net moment of 3.0 μB per formula unit, has a gap that is 0.14 eV narrower.", "Without a U, the gap in r²SCAN of a compound with moments on an open d shell can be several times too narrow."]}, "run_times": {"this_property": ["Our DFT code, r²SCAN single point with density of states (18 atoms, 75 k-points, 605-point k-mesh for the density of states, spin-polarised): 78 s on 16 vCPUs (Intel Xeon)."]}}